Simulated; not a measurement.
{"formula": "RbUO3Br", "space_group": "P2_1/m", "property": "electric field gradients and quadrupole couplings", "method": {"name": "r²SCAN", "program": "dft", "known_error": "In our tests on 74 crystals, 83 quadrupole couplings of various elements lay typically 10% from the measured ones, and within 25% four times in five, though small ones can be far off."}, "notes": ["The gradients are for atoms at rest. Vzz is the tensor's principal value of largest size. A coupling is the size of eQVzz/h, for the isotope's tabulated quadrupole moment Q (Stone, IAEA, INDC(NDS)-0833, 2021). A site's number counts its element's sites in the structure's order. The gradients are calculated with harder PAW data than usual, which can change the gradients at elements other than U by about a tenth.", "Spin–orbit coupling is left out, which can move the gradients at and beside U. In our tests it moved some heavy elements' by next to nothing, and Bi's in Bi₂Se₃ by over half.", "The remaining notes are on the crystal's structure and ground state.", "Where empty 5f levels set the gap, that in r²SCAN can be far narrower than a hybrid functional's, and we haven't tested it against measurement.", "With spin–orbit coupling a gap in r²SCAN is usually too narrow, so it needn't be nearer the real one than the gap without."], "caution": "Some of these results are doubtful; see the notes after them.", "structure": {"cell": {"a": 7.366, "b": 4.17, "c": 9.058, "beta": 104.08}, "sites": [["Rb", "2e", 0.1319, 0.25, 0.2419], ["U", "2e", 0.3943, 0.25, 0.8331], ["O", "2e", 0.1645, 0.25, 0.8765], ["O", "2e", 0.548, 0.25, 0.0823], ["O", "2e", 0.6148, 0.25, 0.7777], ["Br", "2e", 0.7575, 0.25, 0.4224]], "relaxed_in": "r²SCAN", "starting_structure": "a calculated one, made by putting other elements into a structure from the Materials Project or the Crystallography Open Database and relaxing it with the learned potential PET-OMat"}, "values": {"sites": {"Rb": {"Vzz_1e21_V_per_m2": 3.3, "asymmetry": 0.34, "isotope": "87Rb", "quadrupole_coupling_size_MHz": 10.6, "highest_NQR_line_MHz": 5.43}, "U": {"Vzz_1e21_V_per_m2": 59.8, "asymmetry": 0.84, "Vzz_axis": "towards a neighbouring O"}, "O1": {"Vzz_1e21_V_per_m2": 1.3, "asymmetry": 0.42, "isotope": "17O", "quadrupole_coupling_size_MHz": 0.804, "highest_NQR_line_MHz": 0.234}, "O2": {"Vzz_1e21_V_per_m2": -3.72, "asymmetry": 0.07, "isotope": "17O", "quadrupole_coupling_size_MHz": 2.31, "highest_NQR_line_MHz": 0.691}, "O3": {"Vzz_1e21_V_per_m2": 1.37, "asymmetry": 0.29, "isotope": "17O", "quadrupole_coupling_size_MHz": 0.85, "highest_NQR_line_MHz": 0.251}, "Br": {"Vzz_1e21_V_per_m2": -12.1, "asymmetry": 0.13, "isotope": "79Br", "quadrupole_coupling_size_MHz": 90.7, "highest_NQR_line_MHz": 45.5}}}, "ground_state": {"method": "r²SCAN", "program": "dft", "energy_above_hull_meV_per_atom": 0, "magnetic_order": "none"}, "notes_on_the_results": {"notes": ["Where the asymmetry is near 1, Vzz's sign and axis say little."]}, "run_times": {"this_property": ["r²SCAN single point with electric field gradients (12 atoms, 144 k-points, 800 eV cutoff): 3.2 min on 4 vCPUs (Intel Xeon)."]}}